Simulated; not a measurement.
{"formula": "Fe3B7O13I", "space_group": "F-43c", "property": "relaxed structure and formation energy", "method": {"name": "r²SCAN+U (U = 2.5 eV on Fe)", "program": "dft", "known_error": "On oxides and halides with a U in our tests, it missed measured formation enthalpies by 0.03 eV per atom and volumes by 1% on average. Its competing phases and elements may have used any of our builds. Put on one zero, their energies agreed within 0.13 meV per atom in nine of ten, but about one magnetic run in fifty ended in another state."}, "notes": ["A learned potential took the relaxation's first steps, and DFT finished it. No distortion of lower symmetry was looked for, except any that an order of spins or orbitals brings, so the crystal may be unstable against one.", "The values with spin–orbit coupling rest on a further run, with no atom moved and the spins started along c. All the others leave it out.", "The hull is built from a list of measured and predicted phases of these elements, in the same method. Most of those were relaxed by a learned potential and then loosely by DFT, which in a few left the potential's cell as it was.", "The energies of the metals with a U, and of O₂, F₂ and Cl₂, each have a shift that is fitted to measured formation enthalpies.", "A label such as B1 counts that element's sites, in the structure's order.", "A real form can lie above another if it is made at high pressure or temperature. DFT can also misrank two forms, as r²SCAN puts rutile above anatase, and hcp Co above bcc.", "In our tests on oxides, the gap in r²SCAN with a U missed measured ones by 0.5 eV on average, and was about as often too wide as too narrow.", "r²SCAN+U can choose the wrong magnetic order, or give one to a crystal that really has none."], "caution": "Some of these results are doubtful; see the notes after them.", "values": {"formation_energy_eV_per_atom": -2.331, "energy_above_hull_meV_per_atom": 6, "band_gap_eV": 3.22, "gap_is_direct": true, "least_direct_gap_eV": 3.22, "density_g_per_cm3": 4.21, "volume_Å3_per_atom": 9.49, "magnetic_order": "antiferromagnetic", "kind_of_order_is_decided_in_this_method": true, "net_moment_μB_per_formula_unit": 0.0, "formation_energy_with_spin_orbit_eV_per_atom": -2.33, "band_gap_with_spin_orbit_eV": 3.2, "dimensions_of_bonding": 3, "is_polar": false, "nearest_neighbours_Å": {"B–O": 1.43, "Fe–O": 2.09, "Fe–I": 3.05}, "neighbours": {"Fe": "4 O at 2.09 Å and 2 I at 3.05 Å [FeO₄I₂ octahedron, angles 83 to 97°]", "B1": "4 O at 1.47 Å", "B2": "4 O (3 at 1.43 and 1 at 1.69 Å)", "O1": "4 B at 1.69 Å", "O2": "2 B at 1.43 and 1.47 Å (119° apart) and 1 Fe at 2.09 Å", "I": "6 Fe at 3.05 Å"}, "shortest_distances_of_other_pairs_Å": {"Fe–B": 3.05}, "lowest_mixture_of_other_formulas": [{"formula": "Fe4B6O13", "space_group": "I-42m", "share_of_atoms": 0.599, "formation_energy_eV_per_atom": -2.291, "structure_is_by_analogy": true}, {"formula": "B2O3", "space_group": "P3_121", "share_of_atoms": 0.339, "formation_energy_eV_per_atom": -2.632, "structure_is_from": "the Materials Project"}, {"formula": "FeI2", "space_group": "C2/m", "share_of_atoms": 0.062, "formation_energy_eV_per_atom": -0.432, "structure_is_from": "the Materials Project"}], "energy_above_that_mixture_meV_per_atom": -41}, "measured": ["Measured: volume 9.52 Å³/atom (diffraction)."], "structure": {"cell": {"a": 12.215}, "sites": [["Fe", "24c", 0, 0.25, 0.25], ["B", "24d", 0.25, 0, 0], ["B", "32e", 0.0797, 0.0797, 0.0797], ["O", "8a", 0, 0, 0], ["O", "96h", 0.0202, 0.0953, 0.1796], ["I", "8b", 0.25, 0.25, 0.25]], "relaxed_in": "r²SCAN+U (U = 2.5 eV on Fe)", "before_relaxation": {"source": "a calculated one from the Materials Project", "space_group": "F-43c", "cell": {"a": 12.342}, "sites": [["Fe", "24c", 0, 0.25, 0.25], ["B", "24d", 0.25, 0, 0], ["B", "32e", 0.0797, 0.0797, 0.0797], ["O", "8a", 0, 0, 0], ["O", "96h", 0.0215, 0.0949, 0.18], ["I", "8b", 0.25, 0.25, 0.25]]}}, "notes_on_the_results": {"notes": ["Through its 4 O and 2 I, Fe shares corners with 10 Fe (Fe–I–Fe 90 to 180°) and 8 B. Through its 4 O, B1 shares corners with 4 Fe and 4 B (B–O–B 119°). Through its 4 O, B2 shares corners with 3 Fe and 6 B (B–O–B 109 to 119°).", "The formation energy is relative to Fe's fitted energy, α-rhombohedral B, O₂'s fitted energy and solid I₂.", "The crystal lies 6 meV per atom above another structure of this formula, one from the Materials Project in space group R3c. That structure has a formation energy of −2.337 eV per atom and 9.6 Å³ per atom, and is listed with 48 atoms in its primitive cell. On its own mesh of k-points, that structure's gap is 3.4 eV in r²SCAN+U (a full calculation may find another magnetic order, and a gap that differs by about 1 eV). The Materials Project or the COD lists a sample in that space group.", "The relaxed crystal is itself among the listed phases, one from the Materials Project, and the Materials Project or the COD lists a sample in its space group.", "Occupations of the d shells' natural orbitals, out of 1 for each spin, with U = 2.5 eV on Fe: Fe, majority 1.00 × 3, 0.99 × 2 and minority 0.99, 0.12, 0.07, 0.03, 0.02.", "The electrons with a U may settle in several states, and this is the lowest that a search found in this cell. The orbitals with a U have less symmetry than the starting structure, and the atoms were free to follow.", "The band gap is direct, at a point near k = (0.43, 0.43, 0.43). Here k is in the reciprocal axes of the conventional cell."]}, "run_times": {"relaxation_and_ground_state": ["The learned potential PET-OMat, first guess at the structure, which DFT may not use (48 atoms): 14 s on 4 vCPUs (AMD EPYC).", "r²SCAN+U single point, 3 runs (48 atoms, 3×3×3 k-mesh, spin-polarised): 65 s to 1.9 min each on 4 vCPUs (AMD EPYC), summing to 4.5 min.", "r²SCAN+U single point, 2 runs (48 atoms, 3×3×3 k-mesh, spin-polarised): 3.8 to 5.5 min each on 16 vCPUs (AMD EPYC).", "r²SCAN+U search for the lowest filling of the orbitals (48 atoms, 2×2×2 k-mesh, spin-polarised, light settings): 8.3 min on 16 vCPUs (AMD EPYC).", "r²SCAN+U search for the lowest filling of the orbitals, 2 runs (48 atoms, 2×2×2 k-mesh, spin-polarised, light settings): 5.0 to 5.5 min each on 4 vCPUs (AMD EPYC).", "r²SCAN+U single point, 7 runs (48 atoms): from 12 s (16 k-points, light settings) to 5.4 min (3×3×3 k-mesh, spin-polarised) on 4 vCPUs (AMD EPYC), summing to 14 min.", "r²SCAN+U single point, 11 runs (spin-polarised): from 12 s (48 atoms, 16 k-points, light settings) to 2.4 min (48 atoms, 5×5×5 k-mesh) on 16 vCPUs, summing to 7.6 min.", "r²SCAN+U relaxation, 4 runs (48 atoms, spin-polarised): from 20 s (3×3×3 k-mesh, 2 steps) to 93 s (3×3×3 k-mesh, 8 steps) on 16 vCPUs, summing to 4.0 min.", "r²SCAN+U single point, with its SCF unconverged (48 atoms, 3×3×3 k-mesh, spin-polarised): 7.7 min on 4 vCPUs (AMD EPYC).", "r²SCAN+U single point with band energies, 3 runs (48 atoms, spin-polarised): from 39 s (16 k-points, bands at 14 k-points) to 2.7 min (5×5×5 k-mesh, bands at 43 k-points) on 16 vCPUs (AMD EPYC), summing to 5.8 min.", "r²SCAN+U+SOC single point with band energies (48 atoms, 16 k-points, bands at 14 k-points): 3.8 min on 16 vCPUs (AMD EPYC).", "Together these used 13 vCPU-hours."]}}